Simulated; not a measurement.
{"formula": "MnPO4", "space_group": "Pnma", "property": "dielectric response", "method": {"name": "r²SCAN+U (U = 1.7 eV on Mn) finite displacements for the vibrations and the Born charges, by forces and Berry phases, and HSE06 perturbation theory for the electronic permittivity, at 0 K, in its magnetic order", "program": "dft", "known_error": "In our tests of this method on magnetic insulators in which HSE06 gave a value, most of them with a U, the electronic permittivity was typically 5% from the measured one (12 crystals, whose mean errors reached 10%), and the static one typically 7% (15, many measured at room temperature, whose mean errors reached 21%)."}, "notes": ["Perturbation theory here doesn't take r²SCAN with spin, so the electronic permittivity is HSE06's, on the same structure.", "The indices and the reflectance, at normal incidence, hold well below the gap and above the vibrations, and the polarisability is by Clausius and Mossotti's relation. A single permittivity is a mean over directions, and the single index and the reflectance follow from the mean electronic permittivity. The principal indices are listed lowest first, and the birefringence is their spread.", "Tensors have x along a and y in the plane of a and b, and a Born tensor is that of the atom at its site's listed position, with a row for each direction of the field. An element's sites are numbered in the structure's order.", "The listed frequencies are harmonic, at Γ and transverse, with each degenerate set given once. Stability away from Γ wasn't calculated.", "The remaining notes are on the crystal's structure and ground state.", "In our tests on oxides, the gap in r²SCAN with a U missed measured ones by 0.5 eV on average, and was about as often too wide as too narrow.", "r²SCAN+U can choose the wrong magnetic order, or give one to a crystal that really has none."], "caution": "Some of these results are doubtful; see the notes after them.", "values": {"static_permittivity": 8.56, "electronic_permittivity": 3.52, "ionic_permittivity": 5.04, "refractive_index": 1.88, "principal_refractive_indices": [1.784, 1.906, 1.934], "birefringence": 0.149, "reflectance_below_the_gap": 0.093, "electronic_polarisability_Å3_per_formula_unit": 7.54, "static_permittivity_tensor": [[8.07, 0, 0], [0, 9.98, 0], [0, 0, 7.62]], "electronic_permittivity_tensor": [[3.74, 0, 0], [0, 3.63, 0], [0, 0, 3.18]], "born_charges_e": [{"site": "Mn", "mean": 3.56, "tensor": [[3.73, 0, 0.64], [0, 3.92, 0], [0.25, 0, 3.04]]}, {"site": "P", "mean": 4.23, "tensor": [[4.7, 0, 1.19], [0, 4.31, 0], [-0.73, 0, 3.69]]}, {"site": "O1", "mean": -2.02, "tensor": [[-3.8, 0, -0.18], [0, -1.03, 0], [-0.59, 0, -1.23]]}, {"site": "O2", "mean": -1.77, "tensor": [[-1.9, 0, -1.5], [0, -0.99, 0], [-0.7, 0, -2.42]]}, {"site": "O3", "mean": -2.0, "tensor": [[-1.37, 0.34, -0.2], [0.72, -3.1, 0.06], [-0.46, 0.08, -1.54]]}], "infrared_active_frequencies_cm-1": [159, 166, 209, 218, 238, 256, 299, 306, 347, 379, 422, 428, 500, 524, 533, 592, 597, 644, 682, 925, 980, 990, 1012, 1034, 1098, 1181], "permittivity_that_each_adds": [0.61, 0.11, 0.09, 0.32, 0.02, 0.82, 0.01, 0.41, 0.18, 0.47, 0.32, 0.11, 0.13, 0.07, 0.11, 0.08, 0.0, 0.06, 0.06, 0.42, 0.05, 0.0, 0.3, 0.21, 0.07, 0.0], "other_optical_frequencies_cm-1": [36, 45, 73, 98, 141, 144, 154, 175, 183, 201, 222, 230, 234, 237, 255, 301, 307, 308, 310, 316, 359, 374, 398, 407, 409, 496, 513, 525, 540, 545, 594, 603, 658, 681, 932, 973, 982, 989, 1000, 1003, 1034, 1051, 1089], "highest_polar_longitudinal_frequency_cm-1": 1212}, "measured": ["Measured: refractive index 1.85 (purpurite, single crystal, at 589 nm, least principal value).", "Measured: refractive index 1.92 (purpurite, single crystal, at 589 nm, greatest principal value).", "Measured: size of the birefringence 0.07 (purpurite, at 589 nm)."], "structure": {"cell": {"a": 9.681, "b": 5.941, "c": 4.812}, "sites": [["Mn", "4c", 0.2133, 0.25, 0.0839], ["P", "4c", 0.4023, 0.25, 0.6013], ["O", "4c", 0.0583, 0.25, 0.8505], ["O", "4c", 0.3773, 0.25, 0.2874], ["O", "8d", 0.1673, 0.5476, 0.2478]], "relaxed_in": "r²SCAN+U (U = 1.7 eV on Mn)", "starting_structure": "a calculated one from the Open Quantum Materials Database"}, "ground_state": {"method": "r²SCAN+U", "program": "dft", "energy_above_hull_meV_per_atom": 16, "magnetic_order": "antiferromagnetic"}, "notes_on_the_results": {"notes": ["Of the 5.04 that the ions add to the mean permittivity, 0.82 comes from the vibration at 256 cm⁻¹ (kinetic energy 57% O and 40% Mn), 0.61 from that at 159 cm⁻¹ (72% Mn and 25% O) and 0.47 from that at 379 cm⁻¹ (50% O and 43% Mn). The polar vibrations' mean frequency, weighted by what each adds and taken over inverse squares, is 280 cm⁻¹.", "The lowest optical vibration's kinetic energy is 59% O, 22% P and 19% Mn, and the highest one's 61% O and 39% P.", "Where the gap without exact exchange is narrow or closed, as it is here, HSE06's electronic permittivity can be far off.", "The structure's symmetry forbids piezoelectricity.", "For comparison, the crystal was relaxed again and calculated wholly in PBEsol, with a U of 3.9 eV on Mn. Its volume there is 1.8% larger. That gives a mean electronic permittivity of 4.43 and a static one of 9.62, with the lowest vibration at 38 cm⁻¹. That relaxation, and any run in PBEsol with phonons or Berry phases, count in this record's times, but not in its values.", "The remaining notes are on the crystal's structure and ground state.", "The crystal lies 16 meV per atom above another structure of this formula, one built by analogy with a form of MnAsO₄, in space group P2_1/c."]}, "run_times": {"this_property": ["r²SCAN+U finite-difference Γ-point phonons with their ground state (24 atoms, 48 k-points, spin-polarised): 13 min on 16 vCPUs (AMD EPYC).", "r²SCAN+U single point with Berry-phase polarisation, 23 runs (24 atoms, 90 k-points, spin-polarised): 66 s to 2.3 min each on 16 vCPUs (AMD EPYC), summing to 37 min.", "HSE06 single point (24 atoms, 18 k-points, spin-polarised): 1.9 min on 16 vCPUs (AMD EPYC).", "HSE06 DFPT permittivity and Born charges with their ground state (24 atoms, 18 k-points, spin-polarised): 17 min on 32 vCPUs (AMD EPYC).", "PBEsol+U single point, 4 runs (24 atoms, spin-polarised): from 13 s (16 k-points, light settings) to 55 s (36 k-points) on 4 vCPUs, summing to 2.0 min.", "PBEsol+U single point (24 atoms, 144 k-points, spin-polarised): 15 s on 16 vCPUs (AMD EPYC).", "PBEsol+U search for the lowest filling of the orbitals, 2 runs (24 atoms, 12 k-points, spin-polarised, light settings): 16 to 35 s each on 4 vCPUs.", "PBEsol+U relaxation (24 atoms, 36 k-points, spin-polarised, 7 steps): 16 s on 16 vCPUs (AMD EPYC).", "PBEsol+U single point with band energies, 2 runs (24 atoms, 144 k-points, spin-polarised): 15 s (bands at 8 k-points) and 28 s (bands at 72 k-points) on 16 vCPUs (AMD EPYC).", "PBEsol+U DFPT Γ-point phonons, permittivity and Born charges with their ground state (24 atoms, 80 k-points, 320-point k-mesh for the field's response in a reduced basis, spin-polarised): 30 min on 16 vCPUs (AMD EPYC).", "Together these used 31 vCPU-hours."]}}